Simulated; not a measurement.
{"formula": "Y8P3NS4", "space_group": "R-3m", "property": "electric field gradients and quadrupole couplings", "method": {"name": "r²SCAN", "program": "dft", "known_error": "In our tests on 74 crystals, 83 quadrupole couplings of various elements lay typically 10% from the measured ones, and within 25% four times in five, though small ones can be far off."}, "notes": ["The gradients are for atoms at rest. Vzz is the tensor's principal value of largest size. A coupling is the size of eQVzz/h, for the isotope's tabulated quadrupole moment Q (Stone, IAEA, INDC(NDS)-0833, 2021). A site's number counts its element's sites in the structure's order.", "At Y1, Y2, P, S1 and S2, a coarser mesh of k-points may change the gradient by up to a quarter, or by 0.04 × 10²¹ V/m² where it is small."], "structure": {"cell": {"a": 7.786, "c": 19.241}, "sites": [["Y", "6c", 0, 0, 0.2475], ["Y", "18h", 0.1569, 0.8431, 0.576], ["P", "9d", 0.5, 0, 0.5], ["N", "3b", 0, 0, 0.5], ["S", "3a", 0, 0, 0], ["S", "9e", 0.5, 0, 0]], "relaxed_in": "r²SCAN", "starting_structure": "a calculated one from the Alexandria database"}, "values": {"sites": {"Y1": {"Vzz_1e21_V_per_m2": 0.61, "asymmetry": 0.0}, "Y2": {"Vzz_1e21_V_per_m2": 2.72, "asymmetry": 0.15}, "P": {"Vzz_1e21_V_per_m2": -0.61, "asymmetry": 0.05}, "N": {"Vzz_1e21_V_per_m2": 0.51, "asymmetry": 0.0, "Vzz_axis": "along c", "isotope": "14N", "quadrupole_coupling_size_MHz": 0.253, "highest_NQR_line_MHz": 0.189}, "S1": {"Vzz_1e21_V_per_m2": -0.73, "asymmetry": 0.0, "isotope": "33S", "quadrupole_coupling_size_MHz": 1.23, "highest_NQR_line_MHz": 0.616}, "S2": {"Vzz_1e21_V_per_m2": 1.36, "asymmetry": 0.08, "isotope": "33S", "quadrupole_coupling_size_MHz": 2.28, "highest_NQR_line_MHz": 1.14}}}, "ground_state": {"method": "r²SCAN", "program": "dft", "energy_above_hull_meV_per_atom": 54, "magnetic_order": "none"}, "notes_on_the_results": {"notes": ["By Löwdin's projections, N's p orbital along the axis of Vzz holds 1.41 electrons, and the two across it 1.42 each on average. These counts move charge from anions to cations, so they compare only between sites with like neighbours, and to about 0.03 electron. In our tests an imbalance of under 0.2 electron followed the gradient poorly."]}, "run_times": {"this_property": ["r²SCAN single point with electric field gradients, 2 runs (16 atoms): 8 s (320 k-points) and 13 s (8×8×8 k-mesh) on 16 vCPUs (AMD EPYC).", "r²SCAN single point (16 atoms, 9×9×9 k-mesh): 19 s on 16 vCPUs (AMD EPYC).", "Together these used 11 vCPU-minutes."]}}